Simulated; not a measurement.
{"formula": "I", "space_group": "Cmce", "property": "an insulator's quasiparticle gap, as photoemission measures it", "method": {"name": "a repeat of G₀W₀, starting from the crystal as relaxed in r²SCAN+rVV10", "program": "VASP 6.6.1", "settings": {"start": "r²SCAN"}, "as_run": ["G₀W₀ was repeated only on a coarser k-mesh and with the smaller bases, with no estimate of the repeat's own error. The corrections for finer meshes and for the largest basis are our DFT code's in both results, and are unchecked."], "by_quantity": ["band gap, least direct gap: G₀W₀ from r²SCAN"], "the_first_calculation_in_general": "One step of many-body perturbation theory corrects a starting functional's band edges for screened exchange and correlation. Excitons, phonons and spin–orbit coupling, which usually lower absorption edges, are left out. Started from r²SCAN it averaged 0.1 eV above 24 simple solids' measured gaps, and started from HSE06 0.3, scattering by 0.2. From r²SCAN, shallow filled d levels left gaps too narrow, by 1.4 eV in CuCl and 0.5 in ZnO, probably partly because our basis is incomplete. Our DFT code calculates the quasiparticle levels. Our own scripts extrapolate them in plane waves and k-points, interpolate the corrections onto the crystal's denser bands, and for heavy atoms may estimate spin–orbit coupling from its effect in r²SCAN."}, "caution": "Some of these results are doubtful; see the notes after them.", "structure": {"cell": {"a": 7.337, "b": 4.545, "c": 9.757}, "sites": [["I", "8f", 0, 0.1622, 0.1207]], "relaxed_in": "r²SCAN+rVV10", "starting_structure": "a measured one from the Crystallography Open Database"}, "values": {"band_gap_by_G₀W₀_from_r²SCAN_in_eV": 2.05, "least_direct_gap_by_G₀W₀_from_r²SCAN_in_eV": 2.31, "excess_of_the_least_direct_gap_over_the_band_gap_by_G₀W₀_from_r²SCAN_in_eV": 0.26}, "notes_on_the_results": {"notes": ["VASP repeated G₀W₀ from r²SCAN on the ground state's structure, with its own PAW files, on 4 k-points. A band edge lies off that mesh, so the two codes are taken to differ there as they do on it. VASP also repeated the runs that extrapolate the basis, up to a cutoff of 165 eV in the screening, on a coarse mesh. The corrections for finer meshes and higher cutoffs are our DFT code's.", "Band gap by G₀W₀: 2.05 eV with VASP's runs in place of those of our DFT code, against 1.93 from our DFT code alone. The least direct gap is 2.31 eV, against 2.19.", "G₀W₀ was repeated only on a coarser k-mesh and with the smaller bases, with no estimate of the repeat's own error. The corrections for finer meshes and for the largest basis are our DFT code's in both results, and are unchecked."]}, "run_times": {"this_calculation": ["VASP, G₀W₀@r²SCAN quasiparticle energies with their ground state, 3 runs (4 atoms, 4 k-points): from 2.5 min (448 bands, 105 eV screening cutoff) to 3.6 min (832 bands, 165 eV screening cutoff) on 16 vCPUs (AMD EPYC), summing to 8.6 min."]}}